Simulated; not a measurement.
{"formula": "Nd3MnBi5", "space_group": "P6_3/mcm", "property": "electric field gradients and quadrupole couplings", "method": {"name": "r²SCAN+rVV10", "program": "our DFT code", "known_error": "In our tests on 74 crystals, none a known magnet or with a U, 83 quadrupole couplings lay typically 10% from the measured ones, but small ones can be far off, and in four salts with nearly degenerate d orbitals Fe's Mössbauer splittings were mostly 1.6 to 3 times too large."}, "notes": ["The gradients are for atoms at rest. Vzz is the tensor's principal value of largest size. A coupling is the size of eQVzz/h, for the isotope's tabulated quadrupole moment Q (Stone, IAEA, INDC(NDS)-0833, 2021, and for Bi arXiv:2503.19488). A site's number counts its element's sites in the structure's order. The gradients are calculated with harder PAW data than usual, which can change the gradients at elements other than Bi by about a tenth.", "Spin–orbit coupling is left out, which can move the gradients at and beside Bi. In our tests it moved some heavy elements' by next to nothing, and Bi's in Bi₂Se₃ by over half.", "The gradients are those of the magnetic state, whose order, uneven filling of the orbitals or slight distortion can give a site a gradient or an asymmetry that the structure's symmetry forbids. Where it makes a site's atoms differ, the largest is given. An NQR line leaves out the hyperfine field of that order, which would split it.", "In our tests on five metals of lanthanides with 4f in the core, each relaxed in both codes, our DFT code's and VASP's gradients at atoms other than the lanthanide and Pt differed by up to a quarter, and small ones and their asymmetries by more.", "Any hyperfine field from the 4f moments of Nd is left out.", "The remaining notes are on the crystal's structure and ground state.", "Nd is calculated as trivalent, with its 4f electrons held in the core, so their moment and levels are left out. Its PAW file is pslibrary's, regenerated with an added f projector that was set by agreement with VASP.", "The ground state's values with spin–orbit coupling are our DFT code's without it, plus the changes that VASP finds in r²SCAN, since our DFT code can't add it with our PAW files that hold 4f electrons in the core.", "r²SCAN+rVV10 can give a metal moments that are too large, or that the real one lacks, and can choose the wrong order."], "caution": "Some of these results are doubtful; see the notes after them.", "structure": {"cell": {"a": 9.62, "c": 6.438}, "sites": [["Nd", "6g", 0.3787, 0, 0.25], ["Mn", "2b", 0, 0, 0], ["Bi", "4d", "1/3", "2/3", 0], ["Bi", "6g", 0.7431, 0, 0.25]], "relaxed_in": "r²SCAN+rVV10", "starting_structure": "a measured one from the Crystallography Open Database"}, "values": {"sites": {"Nd": {"Vzz_1e21_V_per_m2": null}, "Mn": {"Vzz_1e21_V_per_m2": 0.35, "asymmetry": 0.0, "isotope": "55Mn", "quadrupole_coupling_size_MHz": 2.77, "highest_NQR_line_MHz": 0.83}, "Bi1": {"Vzz_1e21_V_per_m2": 65.4, "asymmetry": 0.0, "Vzz_axis": "along c (towards a neighbouring Bi)", "isotope": "209Bi", "quadrupole_coupling_size_MHz": 667, "highest_NQR_line_MHz": 111}, "Bi2": {"Vzz_1e21_V_per_m2": -33.6, "asymmetry": 0.42, "Vzz_axis": "at right angles to c (towards a neighbouring Nd)", "isotope": "209Bi", "quadrupole_coupling_size_MHz": 343, "highest_NQR_line_MHz": 56.4}}}, "ground_state": {"method": "r²SCAN+rVV10", "program": "our DFT code", "energy_above_hull_meV_per_atom": 76, "magnetic_order_without_4f_moments": "ferromagnetic"}, "notes_on_the_results": {"notes": ["In 10²¹ V/m², Vzz comes out as −1.58 (asymmetry 0.31) at Nd. That isn't given as a value, since the 4f electrons are frozen as a round shell, which leaves out their own gradient.", "By Löwdin's projections, Bi1's p orbital along the axis of Vzz holds 0.97 electrons, and the two across it 1.27 each on average; Bi2's p orbital along the axis of Vzz holds 1.26 electrons, and the two across it 1.23 each on average. These counts move charge from anions to cations, so they compare only between sites with like neighbours, and to about 0.03 electron. In our tests such counts followed large changes of a gradient, but not always those of about 10%.", "At Mn, a coarser mesh of k-points may change the gradient by up to a quarter, or by 0.04 × 10²¹ V/m² where it is small.", "The remaining notes are on the crystal's structure and ground state.", "Spin–orbit coupling takes the ground state's density of states at the Fermi level from 0.37 to 0.45 per eV per atom."]}, "run_times": {"this_property": ["Our DFT code, r²SCAN+rVV10 single point with electric field gradients, 2 runs (18 atoms, spin-polarised, 800 eV cutoff): 1.7 min (200 k-points) and 3.8 min (490 k-points) on 16 vCPUs (AMD EPYC).", "Our DFT code, r²SCAN+rVV10 single point (18 atoms, 384 k-points, spin-polarised): 83 s on 16 vCPUs (AMD EPYC).", "Together these used 1.8 vCPU-hours."]}}